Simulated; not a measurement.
{"formula": "La2Co3CuAs4", "space_group": "P-4m2", "property": "magnetic ground state among collinear orders", "method": {"name": "r²SCAN", "program": "dft", "known_error": "On metals of V to Ni other than oxides and halides in our tests, it told rightly whether a magnet has a net moment or is an antiferromagnet in 82 of 96, made strong magnets' net moments 14% too large on average, and gave moments to 13 of 22 that have no magnetic order. Its competing phases and elements may have used any of our builds. Put on one zero, their energies agreed within 0.13 meV per atom in nine of ten, but about one magnetic run in fifty ended in another state."}, "notes": ["The moments are spins alone, and a site's is that within a sphere whose radius is about 0.4 of its atom's shortest bond.", "A label such as Co1 counts that element's sites, in the structure's order.", "r²SCAN puts the magnetic metals Cr, Fe and Co too low in energy beside many of their compounds, so one that has been made can seem unstable, most of all where that element is among its competing phases.", "Plain r²SCAN's moments in the antiferromagnetic metals that we tested were about right where the measured ones are large, but 1 to 2 μB too high where those are about 2 μB or less. Plain r²SCAN also gives moments, small or large, to many metals that have no magnetic order."], "caution": "Some of these results are doubtful; see the notes after them.", "values": {"magnetic_order": "antiferromagnetic", "kind_of_order_is_decided_in_this_method": false, "net_moment_μB_per_formula_unit": 0.0, "site_moments_μB": {"La": [0.04, -0.04], "Co1": [1.67, -1.67], "Co2": [0.04, -0.04], "Cu": [0.05, -0.05]}, "list_of_orders": [{"order": "parallel spins", "energy_meV_per_magnetic_atom": 0}, {"order": "the ground state's order (spins opposed in none of the Co1–Co1 pairs at 4.23 Å and all at 9.59 Å)", "energy_meV_per_magnetic_atom": 0.5}, {"order": "spins opposed in 1/4 of the Co1–Co1 pairs at 4.23 Å and none at 9.59 Å", "energy_meV_per_magnetic_atom": 24}, {"order": "spins opposed in all of the Co1–Co1 pairs at 4.23 Å and none at 9.59 Å", "energy_meV_per_magnetic_atom": 39}]}, "structure": {"cell": {"a": 4.233, "c": 9.592}, "sites": [["La", "2g", 0, 0.5, 0.2565], ["Co", "1a", 0, 0, 0], ["Co", "2g", 0, 0.5, 0.6075], ["Cu", "1b", 0.5, 0.5, 0], ["As", "1c", 0.5, 0.5, 0.5], ["As", "1d", 0, 0, 0.5], ["As", "2g", 0, 0.5, 0.8573]], "relaxed_in": "r²SCAN", "starting_structure": "a calculated one from the Alexandria database"}, "ground_state": {"method": "r²SCAN", "program": "dft", "energy_above_hull_meV_per_atom": 59}, "notes_on_the_results": {"notes": ["By their coarse meshes of k-points, the list's energies can be several meV off.", "The magnetic order is undecided, since the lowest states are too close to rank with confidence. One of them has a net moment of 1.4 μB per formula unit, and the values are for another. Spins are parallel out to 9.47 Å, and opposed in all of the Co1–Co1 pairs at 9.59 Å and in all at 10.49 Å. The spins form alternating (001) layers, 9.6 Å apart.", "This is the lowest state found from eight collinear starts. The list's distances and energies, per magnetic atom, are from rougher runs with fewer k-points, on the structure relaxed from parallel spins. With the full k-points, and relaxed only where that promised a gain, this state lies 1.0 meV per magnetic atom below parallel spins. Relaxing this order promised next to no gain, so its structure is the one to which the parallel start relaxed. The list leaves out further states, from +39 up. The atoms that count as magnetic here are 1/3 of the Co."]}}